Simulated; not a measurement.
{"formula": "Na8GeSi6O18", "space_group": "R-3m", "property": "relaxed structure and formation energy", "method": {"name": "r²SCAN", "program": "dft", "known_error": "On oxides and halides in our tests, it missed measured formation enthalpies by 0.07 eV per atom and volumes by 1% on average. Its competing phases and elements may have used any of our builds. Put on one zero, their energies agreed within 0.13 meV per atom in nine of ten, but about one magnetic run in fifty ended in another state."}, "notes": ["A learned potential took the relaxation's first steps, and DFT finished it. No distortion of lower symmetry was looked for, except any that an order of spins or orbitals brings, so the crystal may be unstable against one.", "The hull is built from a list of measured and predicted phases of these elements, in the same method. Most of those were relaxed by a learned potential and then loosely by DFT, which in a few left the potential's cell as it was.", "A label such as Na1 counts that element's sites, in the structure's order.", "Our list of phases has no other structure of this formula, so none was compared.", "The gap in r²SCAN is typically 20 to 30% too narrow, by our tests."], "values": {"formation_energy_eV_per_atom": -2.582, "energy_above_hull_meV_per_atom": 4, "cohesive_energy_eV_per_atom": 5.36, "band_gap_eV": 5.05, "gap_is_direct": false, "least_direct_gap_eV": 5.16, "density_g_per_cm3": 3.13, "volume_Å3_per_atom": 11.45, "magnetic_order": "none", "dimensions_of_bonding": 3, "is_polar": false, "nearest_neighbours_Å": {"Si–O": 1.57, "Ge–O": 1.9, "Na–O": 2.23}, "neighbours": {"Na1": "6 O (3 at 2.23 and 3 at 2.42 Å) [NaO₆ octahedron, angles 64 to 98°]", "Na2": "8 O (2 at 2.26, 2 at 2.37 and 4 at 2.69 Å) [NaO₈ hexagonal bipyramid]", "Na3": "8 O (4 at 2.55 and 4 at 2.62 Å) [distorted NaO₈ cube]", "Ge": "6 O at 1.90 Å [GeO₆ octahedron, angles 85 to 95°]", "Si": "4 O (1 at 1.57, 1 at 1.62 and 2 at 1.66 Å) [SiO₄ tetrahedron, angles 105 to 116°]", "O1": "2 Si at 1.66 Å (158° apart) and 3 Na (1 at 2.37 and 2 at 2.62 Å)", "O2": "1 Si at 1.62 Å, 1 Ge at 1.90 Å (Si–O–Ge 143°) and 3 Na (1 at 2.42 and 2 at 2.69 Å)", "O3": "1 Si at 1.57 Å and 4 Na (1 at 2.23, 1 at 2.26 and 2 at 2.55 Å)"}, "shortest_distances_of_other_pairs_Å": {"Na–Na": 3.03, "Na–Si": 3.05, "Na–Ge": 3.1, "Si–Si": 3.26, "Ge–Si": 3.34}, "lowest_mixture_of_other_formulas": [{"formula": "Na2Si2O5", "space_group": "P2_1/c", "share_of_atoms": 0.606, "formation_energy_eV_per_atom": -2.728, "structure_is_from": "the Materials Project"}, {"formula": "Na2SiO3", "space_group": "Cmc2_1", "share_of_atoms": 0.283, "formation_energy_eV_per_atom": -2.555, "structure_is_from": "the Materials Project"}, {"formula": "Na4Ge9O20", "space_group": "I4_1/a", "share_of_atoms": 0.111, "formation_energy_eV_per_atom": -1.894, "structure_is_from": "the Materials Project"}], "energy_above_that_mixture_meV_per_atom": 4}, "structure": {"cell": {"a": 10.005, "c": 13.071}, "sites": [["Na", "6c", 0, 0, 0.2375], ["Na", "9d", 0.5, 0, 0.5], ["Na", "9e", 0.5, 0, 0], ["Ge", "3a", 0, 0, 0], ["Si", "18h", 0.1542, 0.8458, 0.5713], ["O", "18g", 0.2626, 0, 0.5], ["O", "18h", 0.0857, 0.9143, 0.091], ["O", "18h", 0.1111, 0.8889, 0.6771]], "relaxed_in": "r²SCAN", "before_relaxation": {"source": "a guess, made by putting other elements into another crystal's structure, and relaxing or resizing it with learned potentials", "space_group": "R-3m", "cell": {"a": 10.01, "c": 13.071}, "sites": [["Na", "6c", 0, 0, 0.2376], ["Na", "9d", 0.5, 0, 0.5], ["Na", "9e", 0.5, 0, 0], ["Ge", "3a", 0, 0, 0], ["Si", "18h", 0.1543, 0.8457, 0.5714], ["O", "18g", 0.2628, 0, 0.5], ["O", "18h", 0.0856, 0.9144, 0.0911], ["O", "18h", 0.1112, 0.8888, 0.677]]}}, "notes_on_the_results": {"notes": ["Through its 6 O, Na1 shares faces with 3 Na and 1 Ge, edges with 3 Na, and corners with 6 Si. Through its 8 O, Na2 shares faces with 2 Na, edges with 4 Na, 2 Ge and 4 Si, and corners with 4 Na and 2 Si. Through its 8 O, Na3 shares edges with 6 Na and 6 Si, and corners with 8 Na. Through its 6 O, Ge shares faces with 2 Na, edges with 6 Na, and corners with 6 Si. Through its 4 O, Si shares edges with 5 Na, and corners with 3 Na, 1 Ge and 2 Si (Si–O–Si 158°).", "The formation energy is relative to bcc Na, diamond Ge, diamond Si and O₂ molecules.", "The relaxed crystal is itself among the listed phases, one built by analogy with a form of Na₈SnSi₆O₁₈.", "No moments survive from a start with parallel spins.", "The band gap is indirect, from the zone-boundary point k = (0, 0.5, 1) to Γ. The least direct gap lies at Γ. Here k is in the reciprocal axes of the conventional cell."]}, "run_times": {"relaxation_and_ground_state": ["The learned potential PET-MAD, first guess at the structure, which DFT may not use (33 atoms): 19 s on 4 vCPUs (AMD EPYC).", "r²SCAN single point (33 atoms, 32 k-points, spin-polarised): 32 s on 4 vCPUs (Intel Xeon).", "r²SCAN single point (33 atoms, 108 k-points): 8 s on 16 vCPUs (Intel Xeon).", "r²SCAN relaxation (33 atoms, 32 k-points, 5 steps): 5 s on 16 vCPUs (AMD EPYC).", "r²SCAN single point with band energies, 2 runs (33 atoms, 32 k-points): 11 s (bands at 18 k-points) and 17 s (bands at 23 k-points) on 16 vCPUs (Intel Xeon).", "Together these used 14 vCPU-minutes."]}}